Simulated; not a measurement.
{"formula": "MgAu2Ga", "space_group": "P6_3/mmc", "property": "Seebeck coefficient against doping and temperature", "of": {"carriers": "electrons"}, "method": {"name": "Boltzmann equation at a constant relaxation time, on r²SCAN's bands with spin–orbit coupling", "program": "The DFT code and BoltzTraP2 26.3.1", "known_error": "In our tests on six undoped semimetals at 300 K, it had the wrong sign in four, and missed the measured coefficients by 9 to 177 μV/K. In later tests with the DFT code on ScAs and WSi₂, whose bands overlap by over 1 eV, it had the right signs, and missed their small coefficients by up to 7 μV/K. Our only test on a doped crystal whose bands overlap by over 0.1 eV in r²SCAN was Cu₃SbSe₄, which is really a semiconductor, and there it missed measured coefficients by up to 340 μV/K."}, "notes": ["Each mass is that of one parabolic band with as many electrons and the same conductivity or Seebeck coefficient. Those are of the electrons alone, and count the undoped crystal's own among them. The Seebeck mass is null where no such band was found.", "The values without an axis are for grains of all orientations side by side.", "While one sign of carrier conducts, the coefficient depends on how the relaxation time changes with energy, and not on its length. The second set of values has scattering in proportion to the density of states, which in doped crystals missed measurements by more, nearly always falling short, and sometimes had the wrong sign. Among undoped semimetals it had the measured sign in CoSi, NbP, NbAs, TaAs and ScAs, but on r²SCAN's bands not in Fe₂VAl.", "Doping only moves the Fermi level in the static crystal's bands, which is crude at 10²¹ per cm³. Phonon drag and polarons are left out, and whether the crystal can be so doped or so heated isn't calculated."], "caution": "Some of these results are doubtful; see the notes after them.", "values": {"seebeck_coefficient_microvolt_per_K": null}, "structure": {"cell": {"a": 4.387, "c": 8.682}, "sites": [["Mg", "2c", "1/3", "2/3", 0.25], ["Au", "4f", "1/3", "2/3", 0.5897], ["Ga", "2a", 0, 0, 0]], "relaxed_in": "r²SCAN", "starting_structure": "a measured one from the Crystallography Open Database"}, "ground_state": {"method": "r²SCAN", "program": "dft", "energy_above_hull_meV_per_atom": 0, "magnetic_order": "none"}, "notes_on_the_results": {"notes": ["The interpolation misses further points by about 18 meV, which is more than our check allows. So the figures are only a guide, and aren't counted as this crystal's values.", "The undoped crystal's own electrons and holes change the coefficient by 10 μV/K or more up to 10²¹ per cm³ at 300 K, up to 10²¹ at 600 K and up to 10²¹ at 900 K, and the second set's often at heavier doping and lower temperature too. Those values, of which some even have their sign reversed, hang on the overlap, and on giving electrons and holes the same relaxation time. r²SCAN can close a real gap.", "The bands have an overlap of 4.08 eV, against an overlap of 4.55 eV without spin–orbit coupling. A narrow gap or an overlap can change much with the method, and these results with it.", "Within 0.3 eV of their bottom, the conduction bands have minima at K (2 valleys) and at a point near k = (0.39, 0.23, 0) (6 valleys, 0.14 eV higher). Here k is in the reciprocal axes of the conventional cell. Valleys with a barrier of under 15 meV between them count as one.", "BoltzTraP2 interpolated the bands from 731 k-points that symmetry leaves distinct, and misses further points in and around the overlap by about 18 meV.", "If the real crystal has a gap, even HSE06 may leave it too narrow or closed, since the structure was relaxed without one, which can move the bonds that set it.", "The undoped values hang on the overlap, and the coefficient above all on the assumption that electrons and holes have the same relaxation time. At 300, 600 and 900 K the two sets disagree even in its sign, so the bands alone don't settle it.", "No doping that was calculated gives the coefficient the carriers' own sign, so they have no power factor."]}, "run_times": {"this_property": ["r²SCAN+SOC single point with band energies, 4 runs (8 atoms, 500 k-points): from 15 s (bands at 36 k-points) to 49 s (bands at 256 k-points) on 16 vCPUs (AMD EPYC), summing to 2.3 min.", "BoltzTraP2, band interpolation and Boltzmann transport (8 atoms, 11 bands, 731 irreducible k-points): 43 s on 4 vCPUs (AMD EPYC).", "BoltzTraP2, band interpolation and search for valleys (8 atoms, 11 bands, 731 irreducible k-points): 33 s on 4 vCPUs (AMD EPYC).", "Together these used 42 vCPU-minutes."]}}